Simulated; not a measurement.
{"formula": "KZn4(BO3)3", "space_group": "P2/c", "property": "an insulator's quasiparticle gap, with spin–orbit coupling", "method": {"name": "G₀W₀ with spin–orbit coupling, starting from the crystal as relaxed in r²SCAN", "program": "dft", "run_in": "G₀W₀ with spin–orbit coupling", "as_run": ["G₀W₀ from r²SCAN, by the DFT code, on the structure that r²SCAN relaxed in the DFT code, with the screening's full dependence on frequency and without phonons. Each band edge is then moved as spin–orbit coupling moves it in r²SCAN. G₀W₀'s gap includes the effect of the self-energy's off-diagonal terms."], "by_quantity": ["band gap, least direct gap: G₀W₀ from r²SCAN, plus r²SCAN's shift by spin–orbit coupling"], "in_general": "One step of many-body perturbation theory corrects the band edges, usually r²SCAN's. With elements beyond Ni, each then moves as spin–orbit coupling moves it in r²SCAN. Excitons and phonons are left out. On 23 heavy-atom crystals it missed measured gaps by 0.2 eV on average and 0.9 at worst, mostly too wide. Beyond those, CsF's was 0.8 too narrow. Those tests extrapolated the basis, where this calculation takes the DFT code's correction for it, and their errors needn't hold where compact d or f levels form a band edge. None of these tests had the self-energy's off-diagonal terms. The DFT code calculates the quasiparticle levels, and r²SCAN's with and without the coupling. Our own scripts extrapolate the first in k-points, apply the DFT code's correction for the incomplete basis and the effect of its off-diagonal terms, interpolate them onto the crystal's denser bands, and add the coupling's effect.", "caveats": ["No parameter was fitted to measurement, but r²SCAN is G₀W₀'s usual start here because it came nearest to measured gaps in tests, which may have included this crystal."]}, "caution": "Some of these results are doubtful; see the notes after them.", "values": {"band_gap_by_G₀W₀_plus_r²SCAN's_shift_by_spin–orbit_coupling_in_eV": 6.06, "least_direct_gap_by_G₀W₀_plus_r²SCAN's_shift_by_spin–orbit_coupling_in_eV": 6.12, "excess_of_the_least_direct_gap_over_the_band_gap_by_G₀W₀_plus_r²SCAN's_shift_by_spin–orbit_coupling_in_eV": 0.06}, "structure": {"cell": {"a": 6.891, "b": 4.99, "c": 12.508, "beta": 92.81}, "sites": [["K", "2e", 0, 0.2012, 0.25], ["Zn", "4g", 0.208, 0.337, 0.5601], ["Zn", "4g", 0.4881, 0.1515, 0.1231], ["B", "2f", 0.5, 0.6557, 0.25], ["B", "4g", 0.1868, 0.1507, 0.9502], ["O", "2f", 0.5, 0.3793, 0.25], ["O", "4g", 0.039, 0.2497, 0.8882], ["O", "4g", 0.2576, 0.1091, 0.4337], ["O", "4g", 0.2742, 0.2943, 0.0347], ["O", "4g", 0.4072, 0.2066, 0.6674]], "relaxed_in": "r²SCAN", "starting_structure": "a measured one from the Crystallography Open Database"}, "notes_on_the_results": {"notes": ["G₀W₀ from r²SCAN, by the DFT code, on the structure that r²SCAN relaxed in the DFT code, with the screening's full dependence on frequency and without phonons. Each band edge is then moved as spin–orbit coupling moves it in r²SCAN. G₀W₀'s gap includes the effect of the self-energy's off-diagonal terms.", "Band gap in G₀W₀, with spin–orbit coupling: 6.06 eV, indirect, from the zone-boundary point k = (0.5, 0.5, 0) to Γ. The least direct gap is 6.12 eV, at Γ. Other k-points, in another valley or along a flat band, lie so near an edge in energy that whether the gap is direct is too close to tell. Taken at face value, the valence band is about as high at the zone-boundary point k = (0.5, 0.5, −0.5) as at the zone-boundary point k = (0.5, 0.5, 0). Here k is in the reciprocal axes of the conventional cell. Without the coupling the band gap is 6.07 eV. The steps and the error that follow are of that gap.", "In r²SCAN, G₀W₀'s two edge states lie 3.43 eV apart. With bare exact exchange in place of r²SCAN's exchange and correlation they would lie 13.6 eV apart, so screening and the bands' mixing together take back 7.5 eV. The quasiparticles' weights Z are 0.79 at the top and 0.86 at the bottom.", "Convergence: 16 k-points, with the screening and the empty bands cut off at 100 eV, give an unconverged 5.48 eV between the two states that form the edges once the basis is corrected, but before the bands mix. Extrapolating the mesh, from 8 and 16 points, changes that by −0.01 eV. The DFT code's own correction for the incomplete basis, taken from two further runs on that finer mesh, one without it and one with it and with the program's own choice of bands and screening cutoff, changes it by +0.66 eV. The self-energy's off-diagonal terms, which let the bands mix, are from one more run on that mesh, and change the gap by −0.06 eV. The numerical error is about ±0.26 eV, mostly from the basis. That error's share from the basis isn't measured for this crystal, but is taken as 40% of the correction, and at least 0.25 eV. That of the mixing isn't estimated, and is left out.", "Where r²SCAN mixes Zn's filled 3d levels into the valence top, the off-diagonal terms can undo part of that and raise the top, though no second code has checked by how much. The weights Z, the gaps between the same states and any remark on the bands' order are for the states before they mix. The compact d levels of Zn converge very slowly with the basis in GW, so where they form a band edge, the gap rests on the DFT code's correction for that basis, and may be off by a few tenths of an eV. But its accuracy isn't established for Zn, where the error may be larger.", "The self-energy's off-diagonal terms, which G₀W₀ usually leaves out, are included here. They change its band gap by −0.06 eV, and that figure may be off by an amount that isn't measured for this crystal."], "on_the_method": {"caveats": ["Where r²SCAN mixes Zn's filled 3d levels into the valence top, the off-diagonal terms can undo part of that and raise the top, though no second code has checked by how much. The weights Z, the gaps between the same states and any remark on the bands' order are for the states before they mix. The compact d levels of Zn converge very slowly with the basis in GW, so where they form a band edge, the gap rests on the DFT code's correction for that basis, and may be off by a few tenths of an eV. But its accuracy isn't established for Zn, where the error may be larger.", "The self-energy's off-diagonal terms, which G₀W₀ usually leaves out, are included here. They change its band gap by −0.06 eV, and that figure may be off by an amount that isn't measured for this crystal.", "The numerical error is about ±0.26 eV, mostly from the basis. That error's share from the basis isn't measured for this crystal, but is taken as 40% of the correction, and at least 0.25 eV. That of the mixing isn't estimated, and is left out."], "uncertainty_of_the_calculation": {"band gap": "0.26 eV"}}}, "run_times": {"this_calculation": ["G₀W₀@r²SCAN quasiparticle energies with their ground state, 2 runs (34 atoms, 1,096 bands, 100 eV screening cutoff): 18 s (8 k-points) and 34 s (16 k-points) on 16 vCPUs (AMD EPYC).", "G₀W₀@r²SCAN quasiparticle energies without the basis correction, with their ground state (34 atoms, 16 k-points, 1,096 bands, 100 eV screening cutoff): 2.6 min on 4 vCPUs (Intel Xeon).", "G₀W₀@r²SCAN quasiparticle energies with the basis correction, with their ground state (34 atoms, 16 k-points, 672 bands, 100 eV screening cutoff): 2.9 min on 4 vCPUs (Intel Xeon).", "G₀W₀@r²SCAN quasiparticle energies with the basis correction and off-diagonal terms, with their ground state (34 atoms, 16 k-points, 672 bands, 100 eV screening cutoff): 5.2 min on 4 vCPUs (Intel Xeon).", "r²SCAN single point with band energies (34 atoms, 24 k-points, bands at 6 k-points): 5 s on 16 vCPUs (AMD EPYC).", "r²SCAN+SOC single point with band energies (34 atoms, 24 k-points, with a search for the band edges over many further k-points): 95 s on 16 vCPUs (Intel Xeon).", "Together these used 83 vCPU-minutes."]}}